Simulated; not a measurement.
{"formula": "RaMnP2O7", "space_group": "P-1", "property": "relaxed structure and formation energy", "method": {"name": "r²SCAN+U (U = 1.7 eV on Mn)", "program": "dft", "known_error": "On oxides and halides with a U in our tests, it missed measured formation enthalpies by 0.03 eV per atom and volumes by 1% on average."}, "notes": ["DFT took every step of the relaxation. No distortion of lower symmetry was looked for, except any that an order of spins or orbitals brings, so the crystal may be unstable against one.", "The values with spin–orbit coupling rest on a further run, with no atom moved and the spins started along c. All the others leave it out.", "The hull is built from a list of measured and predicted phases of these elements, in the same method. Most of those were relaxed by a learned potential and then loosely by DFT, which in a few left the potential's cell as it was.", "The energies of the metals with a U, and of O₂, F₂ and Cl₂, each have a shift that is fitted to measured formation enthalpies.", "A label such as P1 counts that element's sites, in the structure's order.", "The formation energy is relative to bcc Ra, Mn's fitted energy, black P (measured enthalpies usually start from red P or else from white P, which lies higher) and O₂'s fitted energy.", "Our list of phases has no other structure of this formula, so none was compared.", "Nearly all the compounds of Ra from which the hull is built are copies of like elements' compounds, so a missing competing phase is likelier than usual.", "Radium has no stable isotope, so this crystal is radioactive.", "Its gap is called direct or indirect in the zone of the magnetic cell, which is twice as large as the crystal's primitive cell and folds its bands.", "In our tests on oxides of divalent Mn or Ni, the gap in r²SCAN with a U was mostly too narrow, by up to 1.8 eV.", "r²SCAN+U can choose the wrong magnetic order, or give one to a crystal that really has none."], "values": {"formation_energy_eV_per_atom": -2.776, "energy_above_hull_meV_per_atom": 0, "band_gap_eV": 4.35, "gap_is_direct": true, "least_direct_gap_eV": 4.35, "density_g_per_cm3": 4.92, "volume_Å3_per_atom": 13.95, "magnetic_order": "antiferromagnetic", "kind_of_order_is_decided_in_this_method": true, "net_moment_μB_per_formula_unit": 0.0, "formation_energy_with_spin_orbit_eV_per_atom": -2.775, "band_gap_with_spin_orbit_eV": 4.35, "dimensions_of_bonding": 3, "is_polar": false, "nearest_neighbours_Å": {"P–O": 1.49, "Mn–O": 2.08, "Ra–O": 2.8}, "neighbours": {"Ra": "11 O at 2.80 to 3.47 Å [1 more O at 3.86 Å]", "Mn": "5 O at 2.08 to 2.26 Å [distorted MnO₅ square pyramid]", "P1 and P2": "4 O at 1.49 to 1.62 Å", "O1": "1 P at 1.53 Å, 1 Mn at 2.11 Å (P–O–Mn 127°) and 2 Ra at 2.92 and 3.00 Å", "O2": "1 P at 1.56 Å, 2 Mn at 2.16 and 2.26 Å and 1 Ra at 3.06 Å", "O3": "1 P at 1.49 Å and 1 Ra at 2.80 Å", "O4": "2 P at 1.61 and 1.62 Å (127° apart)", "O5": "1 P at 1.51 Å and 3 Ra (1 at 2.82, 1 at 2.91 and 1 at 3.03 Å)", "O6": "1 P at 1.53 Å, 1 Mn at 2.08 Å (P–O–Mn 130°) and 1 Ra at 2.85 Å", "O7": "1 P at 1.53 Å, 1 Mn at 2.12 Å (P–O–Mn 129°) and 2 Ra at 3.01 and 3.37 Å"}, "shortest_distances_of_other_pairs_Å": {"Mn–Mn": 3.39, "Ra–P": 3.52}, "lowest_mixture_of_other_formulas": [{"formula": "RaMn3(P2O7)2", "space_group": "P2_1/c", "share_of_atoms": 0.667, "formation_energy_eV_per_atom": -2.619, "structure_is_by_analogy": true}, {"formula": "Ra2P2O7", "space_group": "Pnma", "share_of_atoms": 0.333, "formation_energy_eV_per_atom": -3.057, "structure_is_by_analogy": true}], "energy_above_that_mixture_meV_per_atom": -11}, "structure": {"cell": {"a": 5.48, "b": 7.416, "c": 7.749, "alpha": 102.53, "beta": 91.03, "gamma": 93.05}, "sites": [["Ra", "2i", 0.2183, 0.2728, 0.4326], ["Mn", "2i", 0.2074, 0.116, 0.8983], ["P", "2i", 0.2853, 0.6843, 0.9033], ["P", "2i", 0.2861, 0.767, 0.2853], ["O", "2i", 0.0622, 0.8844, 0.2995], ["O", "2i", 0.0971, 0.8348, 0.9072], ["O", "2i", 0.2231, 0.514, 0.7646], ["O", "2i", 0.2656, 0.6277, 0.0932], ["O", "2i", 0.2835, 0.6499, 0.4222], ["O", "2i", 0.4572, 0.2281, 0.1033], ["O", "2i", 0.4774, 0.1125, 0.7056]], "relaxed_in": "r²SCAN+U (U = 1.7 eV on Mn)", "before_relaxation": {"source": "a guess, made by putting other elements into another crystal's structure, with its cell estimated from like compounds, by learned potentials and a fit to DFT's volumes", "space_group": "P-1", "cell": {"a": 5.442, "b": 7.235, "c": 7.589, "alpha": 102.32, "beta": 91.13, "gamma": 93.74}, "sites": [["Ra", "2i", 0.2141, 0.2728, 0.4333], ["Mn", "2i", 0.2012, 0.1235, 0.8983], ["P", "2i", 0.2873, 0.6784, 0.9012], ["P", "2i", 0.2932, 0.7678, 0.2918], ["O", "2i", 0.0709, 0.8888, 0.3041], ["O", "2i", 0.0998, 0.8314, 0.9028], ["O", "2i", 0.2196, 0.5003, 0.7658], ["O", "2i", 0.2696, 0.6255, 0.097], ["O", "2i", 0.2874, 0.6481, 0.4319], ["O", "2i", 0.4523, 0.2333, 0.1088], ["O", "2i", 0.466, 0.1104, 0.7001]]}}, "notes_on_the_results": {"notes": ["Through its 11 O, Ra shares a face with 1 Ra, edges with 3 Ra, 3 Mn and 4 P, and corners with 2 Ra, 1 Mn and 3 P. Through its 5 O, Mn shares edges with 3 Ra and 1 Mn, and corners with 1 Ra and 5 P. Through its 4 O, P1 shares an edge with 1 Ra, and corners with 2 Ra, 3 Mn and 1 P (P–O–P 127°). Through its 4 O, P2 shares edges with 3 Ra, and corners with 1 Ra, 2 Mn and 1 P (P–O–P 127°).", "The relaxed crystal is itself among the listed phases, one built by analogy with a form of BaMnP₂O₇.", "Occupations of the d shells' natural orbitals, out of 1 for each spin, with U = 1.7 eV on Mn: Mn, majority 1.00 × 3, 0.99 × 2 and minority 0.09, 0.06, 0.03 × 2, 0.02."]}, "run_times": {"relaxation_and_ground_state": ["r²SCAN+U single point, 25 runs (spin-polarised): from 15 s (22 atoms, 48 k-points, light settings) to 5.1 min (44 atoms, 72 k-points) on 16 vCPUs, summing to 17 min.", "r²SCAN+U relaxation (22 atoms, 36 k-points, spin-polarised, 12 steps): 1.9 min on 16 vCPUs (AMD EPYC).", "r²SCAN+U single point with band energies, 3 runs (44 atoms, spin-polarised): from 40 s (12 k-points, bands at 15 k-points) to 5.8 min (72 k-points, bands at 107 k-points) on 16 vCPUs, summing to 8.4 min.", "r²SCAN+U+SOC single point with band energies (44 atoms, 12 k-points, bands at 15 k-points): 7.7 min on 16 vCPUs (AMD EPYC).", "Together these used 9.4 vCPU-hours."]}}